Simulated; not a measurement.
{"formula": "C8H20N14Ni", "space_group": "P-1", "property": "effective masses", "method": {"name": "r²SCAN+rVV10 without spin–orbit coupling or phonons, as the bare bands' conductivity masses, averaged over each edge's carriers at 300 K", "program": "The DFT code and BoltzTraP2 26.3.1", "known_error": "We have no test on magnets or on bands as narrow as its electrons' and holes', whose masses depend strongly on the functional, and whose real carriers often hop as small polarons."}, "notes": ["A carrier's mass is the harmonic mean over directions.", "The distance to the next band is the least at one k-point, among the states within 0.1 eV of the edge.", "A density-of-states mass is that of one band with both spins which would hold as many carriers.", "The moments are held in their order, which a real crystal may have lost at 300 K. Another order, even of nearly the same energy, can halve or double a heavy mass.", "Values are capped at 50 mₑ. A heavier mass is only rough, and the interpolation's noise can make it far too light.", "Coordinates of k are in the reciprocal axes of the conventional cell.", "The remaining notes are on the crystal's structure and ground state.", "Without a U, the gap in r²SCAN+rVV10 of a compound with moments on an open d shell can be several times too narrow.", "r²SCAN+rVV10 can choose the wrong magnetic order, or give one to a crystal that really has none."], "caution": "Some of these results are doubtful; see the notes after them.", "values": {"electron_mass_mₑ": 4.1, "electron_masses_by_direction_mₑ": {"at 13° from a": 1.9, "at 18° from the normal to the ab plane": 7.7, "at 17° from the normal to the ac plane": 11}, "electron_density_of_states_mass_mₑ": 3.6, "effective_density_of_conduction_states_at_300_K_per_cm3": 1.7e+20, "conduction_bottom_at": "zone-boundary point k = (0, 0.5, 0)", "distance_to_the_next_conduction_band_of_its_spin_eV": 2.06, "distance_to_the_conduction_bottom_of_the_other_spin_eV": 0.01, "hole_mass_mₑ": 5.2, "hole_masses_by_direction_mₑ": {"along [111]": 1.9, "at 12° from [10−1]": 22, "at 2° from [1−11]": "over 50"}, "hole_density_of_states_mass_mₑ": 5.4, "effective_density_of_valence_states_at_300_K_per_cm3": 3.2e+20, "valence_top_at": "zone-boundary point k = (0.5, 0, −0.5)", "distance_to_the_next_valence_band_of_its_spin_eV": 0.37, "distance_to_the_valence_top_of_the_other_spin_eV": 0.91}, "structure": {"cell": {"a": 6.69, "b": 8.062, "c": 8.139, "alpha": 114.18, "beta": 113.6, "gamma": 97.9}, "sites": [["Ni", "1a", 0, 0, 0], ["C", "2i", 0.0583, 0.2373, 0.4855], ["C", "2i", 0.1917, 0.8943, 0.6857], ["C", "2i", 0.1784, 0.3663, 0.4339], ["C", "2i", 0.3478, 0.6306, 0.0959], ["N", "2i", 0.1694, 0.7845, 0.2272], ["N", "2i", 0.1802, 0.8309, 0.0902], ["N", "2i", 0.2003, 0.0525, 0.8673], ["N", "2i", 0.2505, 0.2582, 0.2847], ["N", "2i", 0.2734, 0.6578, 0.2328], ["N", "2i", 0.2921, 0.7374, 0.006], ["N", "2i", 0.4617, 0.5013, 0.06], ["H", "2i", 0.0561, 0.3303, 0.6266], ["H", "2i", 0.0599, 0.4279, 0.3626], ["H", "2i", 0.1328, 0.1423, 0.8216], ["H", "2i", 0.1608, 0.1495, 0.5224], ["H", "2i", 0.2808, 0.9542, 0.6239], ["H", "2i", 0.2843, 0.8088, 0.7386], ["H", "2i", 0.3117, 0.3507, 0.2456], ["H", "2i", 0.3297, 0.4872, 0.5786], ["H", "2i", 0.3717, 0.1349, 0.9773], ["H", "2i", 0.3886, 0.2261, 0.3602]], "relaxed_in": "r²SCAN+rVV10", "starting_structure": "a measured one from the Crystallography Open Database"}, "ground_state": {"method": "r²SCAN+rVV10", "program": "dft", "energy_above_hull_meV_per_atom": 190, "magnetic_order": "ferromagnetic", "kind_of_order_is_decided_in_this_method": false}, "notes_on_the_results": {"notes": ["Holes, whose edge lies at the zone-boundary point k = (0.5, 0, −0.5): 1.92 mₑ along [111], 21.6 at 12° from [10−1] and 120 at 2° from [1−11], with a harmonic mean of 5.21. Their density-of-states mass, that of one band with both spins which would hold as many carriers as all their valleys do, is 5.45 mₑ. At the edge's own wavevector, the next band of its spin lies 0.55 eV lower. Among the states within 0.1 eV of the edge, that vertical distance falls to about 0.37 eV. The other spin's edge lies about 0.91 eV lower.", "The gap of these bands, 0.80 eV, is well under HSE06's, 2.27, but HSE06 can overstate the gaps of such compounds, so either may be the nearer.", "The remaining notes are on the crystal's structure and ground state.", "Its volume ends 7% smaller than in the measured structure from which it began. The calculation leaves out thermal and zero-point expansion.", "The magnetic order is undecided, since the lowest states are too close to rank with confidence.", "The gap depends on the order: in r²SCAN+rVV10 and on the same k-points, another state, with opposed spins and no net moment, has a gap that is 0.08 eV wider."]}, "run_times": {"this_property": ["r²SCAN+rVV10 single point with band energies, 5 runs (43 atoms, 160 k-points, spin-polarised): from 36 s (bands at 181 k-points) to 67 s (bands at 320 k-points) on 16 vCPUs (AMD EPYC), summing to 4.2 min.", "BoltzTraP2, band interpolation and Boltzmann transport (43 atoms, 4 bands, 508 irreducible k-points): 5 s on 4 vCPUs (Intel Xeon).", "Together these used 67 vCPU-minutes."]}}